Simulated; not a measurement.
{"series": "Cl atoms in place of O in amorphous In–Ga–Zn oxides with Ga:Zn = 1:2", "what_changes": "In's share of the cations, and the rate of cooling where the members' names differ in it", "about": "These values are gathered from the members' own records, and the series may have further members that aren't given here. A pair of members is compared in the methods that have both. The methods disagree on it if two put it in opposite orders, each by more than any stated margin, and it's otherwise too close to tell if one is within that margin. Signs are counted likewise. A percentage is null where the mean size is within the margin. Agreement between methods doesn't show that they're right.", "quantities": [{"quantity": "the mean over sites of the barrier of the lowest hop found at charge +1 (Cl moves to another place), in eV", "methods_and_checks": ["Plane-wave PAW DFT in our DFT code, in periodic amorphous cells of about 72 metal atoms that a learned potential quenched and r²SCAN relaxed. r²SCAN found the structures, and the hybrids are single points there. DD-PBE0 has 1/ε∞ of exact exchange, and HISS is a double range-separated hybrid. Each site is an O that was chosen at random, apart from its cell's others. \"HSE06, relaxed\" is no single point, but has each structure converged again in HSE06. At each charge DFT relaxed starting structures about the site. Where a first round of those gave a form of the wanted sort, with an even number of electrons, a learned potential proposed more. The lowest form of that sort was taken, which needn't be the lowest in the cell. Where hops were searched, it then settled, step by step, into any lower minimum that it reaches with its charge kept, either over less than 0.2 eV or, if that minimum is no hop away, by a way no higher than its lowest hop. The film wasn't annealed about it. At +1 it's the ion Cl⁻ at the chosen O's site, or within 2.5 Å of it. At −1, r²SCAN searched for a form that traps two further electrons on metals, of which one lies within 4.2 Å of that site or of the ion. Where there is none, or the level (+1/−1) lies over the conduction edge, it's a shallow donor as far as this search shows, and any such trap is at most metastable. Its starts had the ion at or beside its site, so that form and level are for an ion that has had no time to diffuse away. Parting into a neutral vacancy and a distant ion is often lower, and is estimated apart, where both were calculated. That adds the vacancy's formation energy to that of the added ion that is its cell's lowest in r²SCAN, with no interaction or barrier. Charge 0 wasn't searched, since all three traps of one electron that we tested gave it to the band in a larger cell. A hop moves the defect by over 1.5 Å, or changes which anions are bonded to each other. It keeps its charge all the way, and in r²SCAN has a barrier back of at least 0.15 eV. Ways on which the charge leaves for a band weren't aimed at, and don't count. A move of under 2.5 Å counts only if the ion both loses a metal and gains one. Changing places with an O was hardly searched. A hop may only cross the void that it's in, and leaving that can take several times as much, so the lowest doesn't show how mobile it is. Its hops were aimed at places between the film's atoms. Most leave its own site vacant, though an O may move in. Those by way of a second vacancy, which may be far lower, weren't searched. A hop's barrier is r²SCAN's highest saddle over the start, with no zero-point energy or correction for images. Where it has several, those within 0.1 eV of that one were tested too, and some lower ones, as where its prefactor is large. Its rate adds the waiting time over any of them that lengthens the wait by a quarter or more in some method. An untested one may still be the slowest. A rate is along that one way, and counts no time in any minimum but the start. A hop's end may fall further. A single hop may be undone, so these aren't the activation energies of diffusion. A hop is a site's lowest of its sort in r²SCAN, even where the defect would sooner ionise. A site has no value where none of that sort was converged, and may have none where its search suggests a lower one, so those that have one needn't be typical. Nor has it one in a method in which the hop is shallow, with a filled level at its start or a counted saddle over the conduction edge or within 0.3 eV of it. Of a site's hops that end with the same sort of bonds among anions, only the lowest counts, and none does where a lower way was left unjoined. Two sites that lead to one form and hop count once. The methods share their sites, so they can agree on a difference that is only the sites' scatter. At 14 sites of seven such defects in two compositions, r²SCAN's search was repeated with about twice the starts and paths. Two, of F and Cl in an O's place, found lower starts and hadn't ended. Of the others' 14 lowest barriers, eight stayed within 0.05 eV, and six fell, by 3 to 23%, so a lower hop is often missed. Converged again in cells four times as large, in r²SCAN at the lower cutoff, 13 barriers moved by 0.06 eV (root mean square; 4% of their mean), and one of them by about 20%. Another, which moves 26 atoms, didn't converge there. At the same structures, 94 r²SCAN barriers, none of them O₂'s, differed in VASP by 0.05 eV (root mean square; 4% of their mean), and the oxide ion's by 9%. Against the RPA at the same structures, 131 barriers of F, Cl, N₂ and the oxide ion differed by 8% in r²SCAN, 4% in HSE06, 5% in DD-PBE0 and 14% in HISS (root mean squares, over their mean of 1.3 eV). These defects' prefactors weren't tested, and nor was the harmonic approximation. We know of no measured barrier or rate that is surely this defect's, so these values are unchecked."], "members": [{"member": "In:Ga:Zn = 0:1:2, cooled at 30 K/ps", "note": "Over 6 of 7 sites, with a standard error of about 0.22.", "r²SCAN": 1.77, "HSE06": 1.86, "DD-PBE0": 1.92, "HISS": 2.06, "HSE06, relaxed": 1.86}, {"member": "In:Ga:Zn = 1:3:6, cooled at 10 K/ps", "note": "Over 6 of 8 sites, with a standard error of about 0.37. Those that have it needn't be typical.", "r²SCAN": 1.18, "HSE06": 1.24, "DD-PBE0": 1.25, "HISS": 1.28, "HSE06, relaxed": 1.22}, {"member": "In:Ga:Zn = 1:1:2, cooled at 30 K/ps", "note": "Over 7 of 8 sites, with a standard error of about 0.26.", "r²SCAN": 2.2, "HSE06": 2.24, "DD-PBE0": 2.25, "HISS": 2.33, "HSE06, relaxed": 2.23}, {"member": "In:Ga:Zn = 2:1:2, cooled at 10 K/ps", "note": "Over 5 of 7 sites, with a standard error of about 0.40. Those that have it needn't be typical.", "r²SCAN": 1.73, "HSE06": 1.7, "DD-PBE0": 1.69, "HISS": 1.69, "HSE06, relaxed": 1.69}], "agreement": {"margin": 0.57, "all methods": {"on_each_member's_sign": {"agree": 4, "disagree": 0}, "on_each_pair's_order": {"agree": 2, "disagree": 0, "too_close_to_tell": 4}}, "HSE06 against r²SCAN": {"on_each_member's_sign": {"agree": 4, "disagree": 0}, "on_each_pair's_order": {"agree": 2, "disagree": 0, "too_close_to_tell": 4}, "mean_difference": 0.04, "mean_absolute_difference_as_percent_of_the_mean_size": 3.2, "mean_absolute_difference_in_changes_between_members_as_percent_of_their_mean_size": null}, "DD-PBE0 against r²SCAN": {"on_each_member's_sign": {"agree": 4, "disagree": 0}, "on_each_pair's_order": {"agree": 2, "disagree": 0, "too_close_to_tell": 4}, "mean_difference": 0.0575, "mean_absolute_difference_as_percent_of_the_mean_size": 4.5, "mean_absolute_difference_in_changes_between_members_as_percent_of_their_mean_size": null}, "HISS against r²SCAN": {"on_each_member's_sign": {"agree": 4, "disagree": 0}, "on_each_pair's_order": {"agree": 2, "disagree": 0, "too_close_to_tell": 4}, "mean_difference": 0.12, "mean_absolute_difference_as_percent_of_the_mean_size": 8.1, "mean_absolute_difference_in_changes_between_members_as_percent_of_their_mean_size": null}, "HSE06, relaxed against r²SCAN": {"on_each_member's_sign": {"agree": 4, "disagree": 0}, "on_each_pair's_order": {"agree": 2, "disagree": 0, "too_close_to_tell": 4}, "mean_difference": 0.03, "mean_absolute_difference_as_percent_of_the_mean_size": 2.9, "mean_absolute_difference_in_changes_between_members_as_percent_of_their_mean_size": null}}}, {"quantity": "the mean over sites of log10 of the rate per second of the lowest hop found at charge +1 (Cl moves to another place), at 400 °C", "methods_and_checks": ["Plane-wave PAW DFT in our DFT code, in periodic amorphous cells of about 72 metal atoms that a learned potential quenched and r²SCAN relaxed. r²SCAN found the structures, and the hybrids are single points there. DD-PBE0 has 1/ε∞ of exact exchange, and HISS is a double range-separated hybrid. Each site is an O that was chosen at random, apart from its cell's others. \"HSE06, relaxed\" is no single point, but has each structure converged again in HSE06. At each charge DFT relaxed starting structures about the site. Where a first round of those gave a form of the wanted sort, with an even number of electrons, a learned potential proposed more. The lowest form of that sort was taken, which needn't be the lowest in the cell. Where hops were searched, it then settled, step by step, into any lower minimum that it reaches with its charge kept, either over less than 0.2 eV or, if that minimum is no hop away, by a way no higher than its lowest hop. The film wasn't annealed about it. At +1 it's the ion Cl⁻ at the chosen O's site, or within 2.5 Å of it. At −1, r²SCAN searched for a form that traps two further electrons on metals, of which one lies within 4.2 Å of that site or of the ion. Where there is none, or the level (+1/−1) lies over the conduction edge, it's a shallow donor as far as this search shows, and any such trap is at most metastable. Its starts had the ion at or beside its site, so that form and level are for an ion that has had no time to diffuse away. Parting into a neutral vacancy and a distant ion is often lower, and is estimated apart, where both were calculated. That adds the vacancy's formation energy to that of the added ion that is its cell's lowest in r²SCAN, with no interaction or barrier. Charge 0 wasn't searched, since all three traps of one electron that we tested gave it to the band in a larger cell. A hop moves the defect by over 1.5 Å, or changes which anions are bonded to each other. It keeps its charge all the way, and in r²SCAN has a barrier back of at least 0.15 eV. Ways on which the charge leaves for a band weren't aimed at, and don't count. A move of under 2.5 Å counts only if the ion both loses a metal and gains one. Changing places with an O was hardly searched. A hop may only cross the void that it's in, and leaving that can take several times as much, so the lowest doesn't show how mobile it is. Its hops were aimed at places between the film's atoms. Most leave its own site vacant, though an O may move in. Those by way of a second vacancy, which may be far lower, weren't searched. A hop's barrier is r²SCAN's highest saddle over the start, with no zero-point energy or correction for images. Where it has several, those within 0.1 eV of that one were tested too, and some lower ones, as where its prefactor is large. Its rate adds the waiting time over any of them that lengthens the wait by a quarter or more in some method. An untested one may still be the slowest. A rate is along that one way, and counts no time in any minimum but the start. A hop's end may fall further. A single hop may be undone, so these aren't the activation energies of diffusion. A hop is a site's lowest of its sort in r²SCAN, even where the defect would sooner ionise. A site has no value where none of that sort was converged, and may have none where its search suggests a lower one, so those that have one needn't be typical. Nor has it one in a method in which the hop is shallow, with a filled level at its start or a counted saddle over the conduction edge or within 0.3 eV of it. Of a site's hops that end with the same sort of bonds among anions, only the lowest counts, and none does where a lower way was left unjoined. Rates are from harmonic transition-state theory with quantum modes and no thermal expansion, times Skodje and Truhlar's tunnelling factor for a parabolic barrier. A prefactor is one saddle's rate divided by exp(−barrier/kT), so it includes the zero-point energy, which the barrier leaves out. Every method's rate has r²SCAN's prefactor, in which any other mode within 15 cm⁻¹ of zero counts as 15. Two sites that lead to one form and hop count once. The methods share their sites, so they can agree on a difference that is only the sites' scatter. At 14 sites of seven such defects in two compositions, r²SCAN's search was repeated with about twice the starts and paths. Two, of F and Cl in an O's place, found lower starts and hadn't ended. Of the others' 14 lowest barriers, eight stayed within 0.05 eV, and six fell, by 3 to 23%, so a lower hop is often missed. Converged again in cells four times as large, in r²SCAN at the lower cutoff, 13 barriers moved by 0.06 eV (root mean square; 4% of their mean), and one of them by about 20%. Another, which moves 26 atoms, didn't converge there. At the same structures, 94 r²SCAN barriers, none of them O₂'s, differed in VASP by 0.05 eV (root mean square; 4% of their mean), and the oxide ion's by 9%. Against the RPA at the same structures, 131 barriers of F, Cl, N₂ and the oxide ion differed by 8% in r²SCAN, 4% in HSE06, 5% in DD-PBE0 and 14% in HISS (root mean squares, over their mean of 1.3 eV). These defects' prefactors weren't tested, and nor was the harmonic approximation. We know of no measured barrier or rate that is surely this defect's, so these values are unchecked."], "members": [{"member": "In:Ga:Zn = 0:1:2, cooled at 30 K/ps", "note": "Over 6 of 7 sites, with a standard error of about 1.52.", "r²SCAN": 0.3, "HSE06": -0.4, "DD-PBE0": -0.8, "HISS": -1.9, "HSE06, relaxed": -0.4}, {"member": "In:Ga:Zn = 1:3:6, cooled at 10 K/ps", "note": "Over 6 of 8 sites, with a standard error of about 2.65. Those that have it needn't be typical.", "r²SCAN": 4.4, "HSE06": 3.9, "DD-PBE0": 3.8, "HISS": 3.6, "HSE06, relaxed": 4.0}, {"member": "In:Ga:Zn = 1:1:2, cooled at 30 K/ps", "note": "Over 7 of 8 sites, with a standard error of about 1.71.", "r²SCAN": -3.6, "HSE06": -3.9, "DD-PBE0": -3.9, "HISS": -4.5, "HSE06, relaxed": -3.8}, {"member": "In:Ga:Zn = 2:1:2, cooled at 10 K/ps", "note": "Over 5 of 7 sites, with a standard error of about 3.01. Those that have it needn't be typical.", "r²SCAN": -0.8, "HSE06": -0.6, "DD-PBE0": -0.5, "HISS": -0.5, "HSE06, relaxed": -0.5}], "agreement": {"margin": 4.25, "all methods": {"on_each_member's_sign": {"agree": 0, "disagree": 0, "too_close_to_tell": 4}, "on_each_pair's_order": {"agree": 1, "disagree": 0, "too_close_to_tell": 5}}, "HSE06 against r²SCAN": {"on_each_member's_sign": {"agree": 0, "disagree": 0, "too_close_to_tell": 4}, "on_each_pair's_order": {"agree": 2, "disagree": 0, "too_close_to_tell": 4}, "mean_difference": -0.325, "mean_absolute_difference_as_percent_of_the_mean_size": null, "mean_absolute_difference_in_changes_between_members_as_percent_of_their_mean_size": null}, "DD-PBE0 against r²SCAN": {"on_each_member's_sign": {"agree": 0, "disagree": 0, "too_close_to_tell": 4}, "on_each_pair's_order": {"agree": 2, "disagree": 0, "too_close_to_tell": 4}, "mean_difference": -0.425, "mean_absolute_difference_as_percent_of_the_mean_size": null, "mean_absolute_difference_in_changes_between_members_as_percent_of_their_mean_size": null}, "HISS against r²SCAN": {"on_each_member's_sign": {"agree": 0, "disagree": 0, "too_close_to_tell": 4}, "on_each_pair's_order": {"agree": 1, "disagree": 0, "too_close_to_tell": 5}, "mean_difference": -0.9, "mean_absolute_difference_as_percent_of_the_mean_size": null, "mean_absolute_difference_in_changes_between_members_as_percent_of_their_mean_size": null}, "HSE06, relaxed against r²SCAN": {"on_each_member's_sign": {"agree": 0, "disagree": 0, "too_close_to_tell": 4}, "on_each_pair's_order": {"agree": 2, "disagree": 0, "too_close_to_tell": 4}, "mean_difference": -0.25, "mean_absolute_difference_as_percent_of_the_mean_size": null, "mean_absolute_difference_in_changes_between_members_as_percent_of_their_mean_size": null}}}, {"quantity": "the mean over sites of the level (+1/−1) from the conduction edge, in eV", "methods_and_checks": ["Plane-wave PAW DFT in our DFT code, in periodic amorphous cells of about 72 metal atoms that a learned potential quenched and r²SCAN relaxed. r²SCAN found the structures, and the hybrids are single points there. DD-PBE0 has 1/ε∞ of exact exchange, and HISS is a double range-separated hybrid. Each site is an O that was chosen at random, apart from its cell's others. \"HSE06, relaxed\" is no single point, but has each structure converged again in HSE06. At each charge DFT relaxed starting structures about the site. Where a first round of those gave a form of the wanted sort, with an even number of electrons, a learned potential proposed more. The lowest form of that sort was taken, which needn't be the lowest in the cell. Where hops were searched, it then settled, step by step, into any lower minimum that it reaches with its charge kept, either over less than 0.2 eV or, if that minimum is no hop away, by a way no higher than its lowest hop. The film wasn't annealed about it. At +1 it's the ion Cl⁻ at the chosen O's site, or within 2.5 Å of it. At −1, r²SCAN searched for a form that traps two further electrons on metals, of which one lies within 4.2 Å of that site or of the ion. Where there is none, or the level (+1/−1) lies over the conduction edge, it's a shallow donor as far as this search shows, and any such trap is at most metastable. Its starts had the ion at or beside its site, so that form and level are for an ion that has had no time to diffuse away. Parting into a neutral vacancy and a distant ion is often lower, and is estimated apart, where both were calculated. That adds the vacancy's formation energy to that of the added ion that is its cell's lowest in r²SCAN, with no interaction or barrier. Charge 0 wasn't searched, since all three traps of one electron that we tested gave it to the band in a larger cell. A formation energy has the Fermi level at the same method's conduction edge, counts Cl from ½Cl₂ and O from ½O₂ at rest, and has Kumagai and Oba's correction for a charge's images. A level (q/q′) is the Fermi level at which those charges' lowest forms tie. Unless they say otherwise, levels are counted from the same method's conduction edge in the perfect cell, with its atoms at rest, so a positive one is in the band. The valence edge is that cell's highest filled level, and a level under it means that the holes would rather be in the band. Two charges' forms may lie at different places, and what is calculated from both then includes the energy of that move. A site that has no such form, as one that traps nothing, has no value. Two sites that lead to one form count once. The methods share their sites, so they can agree on a difference that is only the sites' scatter. At 30 sites of ten such defects in three compositions, r²SCAN's search was repeated with up to twice the starts and other random shakes. Of their 55 forms, 51 kept their energy within 0.05 eV. The other four differed by 0.3 to 0.5 eV (20 to 35% of r²SCAN's mean gap), two each way, so a search can miss a lower form. The two that fell were among the five traps beside F or Cl, so the level (+1/−1) may well be too high, there by 0.15 eV. In cells four times as large, relaxed again in r²SCAN at the lower cutoff and with no new search, 55 formation energies moved by 0.13 eV, and 39 levels by 0.12 (root mean squares; both about 9% of that gap). Those of charged added O, of two holes and of two trapped electrons moved by up to 0.5. At the same structures, 16 r²SCAN levels differed in VASP by 0.04 eV, and 47 formation energies by 0.08 (root mean squares; 3 and 6% of that gap). At 15 sites this defect's formation energy at +1 was higher there, by 0.13 eV (9%) on average, for a reason that we haven't traced. From each method's conduction edge, 27 two-electron levels of added O, and of N, F or Cl in an O's place, lay on average 0.60 eV higher in r²SCAN than in the RPA with G₀W₀'s edge, and 0.42 higher in HSE06 (20 and 14% of G₀W₀'s gap). DD-PBE0's and HISS's differed from the RPA's by 2 and 4% of it (root mean squares). No energy or level of this defect in an amorphous film was compared with a measurement, so those and their trends with composition are unchecked. In crystals, the enthalpies of making ZnCl₂, GaCl₃ and InCl₃ from their metals' oxides and Cl₂, with O₂ given off, were compared with measured ones, at 298 K and with r²SCAN's harmonic modes. HSE06's were 0.06 eV off for each Cl (a root mean square; 25% of these small enthalpies), within our bar of 0.2 eV, r²SCAN's 28%, DD-PBE0's 24% and HISS's 9%. HSE06's changes between metals were off by 12% of the measured changes, within our bar of 50%. None has dispersion, which would lower these open crystals, so errors may cancel there. HSE06's gap of amorphous InGaZnO₄ is 21% under measured ones, and DD-PBE0's and HISS's are 8 to 9% over."], "members": [{"member": "In:Ga:Zn = 0:1:2, cooled at 30 K/ps", "note": "Over 7 of 7 sites, with a standard error of about 0.12. At 5 of the 7 the trap is shallow in r²SCAN, and a larger cell may not hold it. Hops were searched at 7 sites, which lets a form settle lower.", "r²SCAN": 0.52, "HSE06": 0.28, "DD-PBE0": -0.18, "HISS": 0.03, "HSE06, relaxed": 0.27}, {"member": "In:Ga:Zn = 1:3:6, cooled at 10 K/ps", "note": "Over 7 of 8 sites, with a standard error of about 0.16. At 4 of the 7 the trap is shallow in r²SCAN, and a larger cell may not hold it. Hops were searched at 8 sites, which lets a form settle lower.", "r²SCAN": 0.6, "HSE06": 0.39, "DD-PBE0": -0.04, "HISS": 0.13, "HSE06, relaxed": 0.35}, {"member": "In:Ga:Zn = 1:1:2, cooled at 30 K/ps", "note": "Over 8 of 8 sites, with a standard error of about 0.17. At 7 of the 8 the trap is shallow in r²SCAN, and a larger cell may not hold it. Hops were searched at 8 sites, which lets a form settle lower.", "r²SCAN": 1.01, "HSE06": 0.82, "DD-PBE0": 0.42, "HISS": 0.57, "HSE06, relaxed": 0.78}, {"member": "In:Ga:Zn = 2:1:2, cooled at 10 K/ps", "note": "Over 6 of 7 sites, with a standard error of about 0.23. At 5 of the 6 the trap is shallow in r²SCAN, and a larger cell may not hold it. Hops were searched at 7 sites, which lets a form settle lower.", "r²SCAN": 1.14, "HSE06": 0.97, "DD-PBE0": 0.62, "HISS": 0.73, "HSE06, relaxed": 0.93}], "agreement": {"margin": 0.32, "all methods": {"on_each_member's_sign": {"agree": 2, "disagree": 0, "too_close_to_tell": 2}, "on_each_pair's_order": {"agree": 4, "disagree": 0, "too_close_to_tell": 2}}, "HSE06 against r²SCAN": {"on_each_member's_sign": {"agree": 3, "disagree": 0, "too_close_to_tell": 1}, "on_each_pair's_order": {"agree": 4, "disagree": 0, "too_close_to_tell": 2}, "mean_difference": -0.202, "mean_absolute_difference_as_percent_of_the_mean_size": 24.8, "mean_absolute_difference_in_changes_between_members_as_percent_of_their_mean_size": 10.1}, "DD-PBE0 against r²SCAN": {"on_each_member's_sign": {"agree": 2, "disagree": 0, "too_close_to_tell": 2}, "on_each_pair's_order": {"agree": 4, "disagree": 0, "too_close_to_tell": 2}, "mean_difference": -0.613, "mean_absolute_difference_as_percent_of_the_mean_size": 74.9, "mean_absolute_difference_in_changes_between_members_as_percent_of_their_mean_size": 26.0}, "HISS against r²SCAN": {"on_each_member's_sign": {"agree": 2, "disagree": 0, "too_close_to_tell": 2}, "on_each_pair's_order": {"agree": 4, "disagree": 0, "too_close_to_tell": 2}, "mean_difference": -0.453, "mean_absolute_difference_as_percent_of_the_mean_size": 55.4, "mean_absolute_difference_in_changes_between_members_as_percent_of_their_mean_size": 11.9}, "HSE06, relaxed against r²SCAN": {"on_each_member's_sign": {"agree": 3, "disagree": 0, "too_close_to_tell": 1}, "on_each_pair's_order": {"agree": 4, "disagree": 0, "too_close_to_tell": 2}, "mean_difference": -0.235, "mean_absolute_difference_as_percent_of_the_mean_size": 28.7, "mean_absolute_difference_in_changes_between_members_as_percent_of_their_mean_size": 6.2}}}, {"quantity": "the mean over sites of the formation energy at charge +1, in eV", "methods_and_checks": ["Plane-wave PAW DFT in our DFT code, in periodic amorphous cells of about 72 metal atoms that a learned potential quenched and r²SCAN relaxed. r²SCAN found the structures, and the hybrids are single points there. DD-PBE0 has 1/ε∞ of exact exchange, and HISS is a double range-separated hybrid. Each site is an O that was chosen at random, apart from its cell's others. \"HSE06, relaxed\" is no single point, but has each structure converged again in HSE06. At each charge DFT relaxed starting structures about the site. Where a first round of those gave a form of the wanted sort, with an even number of electrons, a learned potential proposed more. The lowest form of that sort was taken, which needn't be the lowest in the cell. Where hops were searched, it then settled, step by step, into any lower minimum that it reaches with its charge kept, either over less than 0.2 eV or, if that minimum is no hop away, by a way no higher than its lowest hop. The film wasn't annealed about it. At +1 it's the ion Cl⁻ at the chosen O's site, or within 2.5 Å of it. At −1, r²SCAN searched for a form that traps two further electrons on metals, of which one lies within 4.2 Å of that site or of the ion. Where there is none, or the level (+1/−1) lies over the conduction edge, it's a shallow donor as far as this search shows, and any such trap is at most metastable. Its starts had the ion at or beside its site, so that form and level are for an ion that has had no time to diffuse away. Parting into a neutral vacancy and a distant ion is often lower, and is estimated apart, where both were calculated. That adds the vacancy's formation energy to that of the added ion that is its cell's lowest in r²SCAN, with no interaction or barrier. Charge 0 wasn't searched, since all three traps of one electron that we tested gave it to the band in a larger cell. A formation energy has the Fermi level at the same method's conduction edge, counts Cl from ½Cl₂ and O from ½O₂ at rest, and has Kumagai and Oba's correction for a charge's images. A level (q/q′) is the Fermi level at which those charges' lowest forms tie. Unless they say otherwise, levels are counted from the same method's conduction edge in the perfect cell, with its atoms at rest, so a positive one is in the band. The valence edge is that cell's highest filled level, and a level under it means that the holes would rather be in the band. Two charges' forms may lie at different places, and what is calculated from both then includes the energy of that move. A site that has no such form, as one that traps nothing, has no value. Two sites that lead to one form count once. The methods share their sites, so they can agree on a difference that is only the sites' scatter. At 30 sites of ten such defects in three compositions, r²SCAN's search was repeated with up to twice the starts and other random shakes. Of their 55 forms, 51 kept their energy within 0.05 eV. The other four differed by 0.3 to 0.5 eV (20 to 35% of r²SCAN's mean gap), two each way, so a search can miss a lower form. The two that fell were among the five traps beside F or Cl, so the level (+1/−1) may well be too high, there by 0.15 eV. In cells four times as large, relaxed again in r²SCAN at the lower cutoff and with no new search, 55 formation energies moved by 0.13 eV, and 39 levels by 0.12 (root mean squares; both about 9% of that gap). Those of charged added O, of two holes and of two trapped electrons moved by up to 0.5. At the same structures, 16 r²SCAN levels differed in VASP by 0.04 eV, and 47 formation energies by 0.08 (root mean squares; 3 and 6% of that gap). At 15 sites this defect's formation energy at +1 was higher there, by 0.13 eV (9%) on average, for a reason that we haven't traced. From each method's conduction edge, 27 two-electron levels of added O, and of N, F or Cl in an O's place, lay on average 0.60 eV higher in r²SCAN than in the RPA with G₀W₀'s edge, and 0.42 higher in HSE06 (20 and 14% of G₀W₀'s gap). DD-PBE0's and HISS's differed from the RPA's by 2 and 4% of it (root mean squares). No energy or level of this defect in an amorphous film was compared with a measurement, so those and their trends with composition are unchecked. In crystals, the enthalpies of making ZnCl₂, GaCl₃ and InCl₃ from their metals' oxides and Cl₂, with O₂ given off, were compared with measured ones, at 298 K and with r²SCAN's harmonic modes. HSE06's were 0.06 eV off for each Cl (a root mean square; 25% of these small enthalpies), within our bar of 0.2 eV, r²SCAN's 28%, DD-PBE0's 24% and HISS's 9%. HSE06's changes between metals were off by 12% of the measured changes, within our bar of 50%. None has dispersion, which would lower these open crystals, so errors may cancel there. HSE06's gap of amorphous InGaZnO₄ is 21% under measured ones, and DD-PBE0's and HISS's are 8 to 9% over."], "members": [{"member": "In:Ga:Zn = 0:1:2, cooled at 30 K/ps", "note": "Over 7 of 7 sites, with a standard error of about 0.15. Hops were searched at 7 sites, which lets a form settle lower.", "r²SCAN": 1.49, "HSE06": 1.91, "DD-PBE0": 2.38, "HISS": 2.34, "HSE06, relaxed": 1.92}, {"member": "In:Ga:Zn = 1:3:6, cooled at 10 K/ps", "note": "Over 8 of 8 sites, with a standard error of about 0.25. Hops were searched at 8 sites, which lets a form settle lower.", "r²SCAN": 1.46, "HSE06": 1.83, "DD-PBE0": 2.25, "HISS": 2.23, "HSE06, relaxed": 1.86}, {"member": "In:Ga:Zn = 1:1:2, cooled at 30 K/ps", "note": "Over 8 of 8 sites, with a standard error of about 0.15. Hops were searched at 8 sites, which lets a form settle lower.", "r²SCAN": 1.03, "HSE06": 1.4, "DD-PBE0": 1.81, "HISS": 1.89, "HSE06, relaxed": 1.43}, {"member": "In:Ga:Zn = 2:1:2, cooled at 10 K/ps", "note": "Over 7 of 7 sites, with a standard error of about 0.28. Hops were searched at 7 sites, which lets a form settle lower.", "r²SCAN": 1.39, "HSE06": 1.67, "DD-PBE0": 2.01, "HISS": 2.06, "HSE06, relaxed": 1.71}], "agreement": {"margin": 0.4, "all methods": {"on_each_member's_sign": {"agree": 4, "disagree": 0}, "on_each_pair's_order": {"agree": 1, "disagree": 0, "too_close_to_tell": 5}}, "HSE06 against r²SCAN": {"on_each_member's_sign": {"agree": 4, "disagree": 0}, "on_each_pair's_order": {"agree": 2, "disagree": 0, "too_close_to_tell": 4}, "mean_difference": 0.36, "mean_absolute_difference_as_percent_of_the_mean_size": 26.8, "mean_absolute_difference_in_changes_between_members_as_percent_of_their_mean_size": null}, "DD-PBE0 against r²SCAN": {"on_each_member's_sign": {"agree": 4, "disagree": 0}, "on_each_pair's_order": {"agree": 2, "disagree": 0, "too_close_to_tell": 4}, "mean_difference": 0.77, "mean_absolute_difference_as_percent_of_the_mean_size": 57.4, "mean_absolute_difference_in_changes_between_members_as_percent_of_their_mean_size": null}, "HISS against r²SCAN": {"on_each_member's_sign": {"agree": 4, "disagree": 0}, "on_each_pair's_order": {"agree": 1, "disagree": 0, "too_close_to_tell": 5}, "mean_difference": 0.787, "mean_absolute_difference_as_percent_of_the_mean_size": 58.7, "mean_absolute_difference_in_changes_between_members_as_percent_of_their_mean_size": null}, "HSE06, relaxed against r²SCAN": {"on_each_member's_sign": {"agree": 4, "disagree": 0}, "on_each_pair's_order": {"agree": 2, "disagree": 0, "too_close_to_tell": 4}, "mean_difference": 0.388, "mean_absolute_difference_as_percent_of_the_mean_size": 28.9, "mean_absolute_difference_in_changes_between_members_as_percent_of_their_mean_size": null}}}, {"quantity": "the mean over sites of the formation energy at charge −1, in eV", "methods_and_checks": ["Plane-wave PAW DFT in our DFT code, in periodic amorphous cells of about 72 metal atoms that a learned potential quenched and r²SCAN relaxed. r²SCAN found the structures, and the hybrids are single points there. DD-PBE0 has 1/ε∞ of exact exchange, and HISS is a double range-separated hybrid. Each site is an O that was chosen at random, apart from its cell's others. \"HSE06, relaxed\" is no single point, but has each structure converged again in HSE06. At each charge DFT relaxed starting structures about the site. Where a first round of those gave a form of the wanted sort, with an even number of electrons, a learned potential proposed more. The lowest form of that sort was taken, which needn't be the lowest in the cell. Where hops were searched, it then settled, step by step, into any lower minimum that it reaches with its charge kept, either over less than 0.2 eV or, if that minimum is no hop away, by a way no higher than its lowest hop. The film wasn't annealed about it. At +1 it's the ion Cl⁻ at the chosen O's site, or within 2.5 Å of it. At −1, r²SCAN searched for a form that traps two further electrons on metals, of which one lies within 4.2 Å of that site or of the ion. Where there is none, or the level (+1/−1) lies over the conduction edge, it's a shallow donor as far as this search shows, and any such trap is at most metastable. Its starts had the ion at or beside its site, so that form and level are for an ion that has had no time to diffuse away. Parting into a neutral vacancy and a distant ion is often lower, and is estimated apart, where both were calculated. That adds the vacancy's formation energy to that of the added ion that is its cell's lowest in r²SCAN, with no interaction or barrier. Charge 0 wasn't searched, since all three traps of one electron that we tested gave it to the band in a larger cell. A formation energy has the Fermi level at the same method's conduction edge, counts Cl from ½Cl₂ and O from ½O₂ at rest, and has Kumagai and Oba's correction for a charge's images. A level (q/q′) is the Fermi level at which those charges' lowest forms tie. Unless they say otherwise, levels are counted from the same method's conduction edge in the perfect cell, with its atoms at rest, so a positive one is in the band. The valence edge is that cell's highest filled level, and a level under it means that the holes would rather be in the band. Two charges' forms may lie at different places, and what is calculated from both then includes the energy of that move. A site that has no such form, as one that traps nothing, has no value. Two sites that lead to one form count once. The methods share their sites, so they can agree on a difference that is only the sites' scatter. At 30 sites of ten such defects in three compositions, r²SCAN's search was repeated with up to twice the starts and other random shakes. Of their 55 forms, 51 kept their energy within 0.05 eV. The other four differed by 0.3 to 0.5 eV (20 to 35% of r²SCAN's mean gap), two each way, so a search can miss a lower form. The two that fell were among the five traps beside F or Cl, so the level (+1/−1) may well be too high, there by 0.15 eV. In cells four times as large, relaxed again in r²SCAN at the lower cutoff and with no new search, 55 formation energies moved by 0.13 eV, and 39 levels by 0.12 (root mean squares; both about 9% of that gap). Those of charged added O, of two holes and of two trapped electrons moved by up to 0.5. At the same structures, 16 r²SCAN levels differed in VASP by 0.04 eV, and 47 formation energies by 0.08 (root mean squares; 3 and 6% of that gap). At 15 sites this defect's formation energy at +1 was higher there, by 0.13 eV (9%) on average, for a reason that we haven't traced. From each method's conduction edge, 27 two-electron levels of added O, and of N, F or Cl in an O's place, lay on average 0.60 eV higher in r²SCAN than in the RPA with G₀W₀'s edge, and 0.42 higher in HSE06 (20 and 14% of G₀W₀'s gap). DD-PBE0's and HISS's differed from the RPA's by 2 and 4% of it (root mean squares). No energy or level of this defect in an amorphous film was compared with a measurement, so those and their trends with composition are unchecked. In crystals, the enthalpies of making ZnCl₂, GaCl₃ and InCl₃ from their metals' oxides and Cl₂, with O₂ given off, were compared with measured ones, at 298 K and with r²SCAN's harmonic modes. HSE06's were 0.06 eV off for each Cl (a root mean square; 25% of these small enthalpies), within our bar of 0.2 eV, r²SCAN's 28%, DD-PBE0's 24% and HISS's 9%. HSE06's changes between metals were off by 12% of the measured changes, within our bar of 50%. None has dispersion, which would lower these open crystals, so errors may cancel there. HSE06's gap of amorphous InGaZnO₄ is 21% under measured ones, and DD-PBE0's and HISS's are 8 to 9% over."], "members": [{"member": "In:Ga:Zn = 0:1:2, cooled at 30 K/ps", "note": "Over 7 of 7 sites, with a standard error of about 0.30. At 5 of the 7 the trap is shallow in r²SCAN, and a larger cell may not hold it. Hops were searched at 7 sites, which lets a form settle lower.", "r²SCAN": 2.52, "HSE06": 2.48, "DD-PBE0": 2.01, "HISS": 2.4, "HSE06, relaxed": 2.45}, {"member": "In:Ga:Zn = 1:3:6, cooled at 10 K/ps", "note": "Over 7 of 8 sites, with a standard error of about 0.38. At 4 of the 7 the trap is shallow in r²SCAN, and a larger cell may not hold it. Hops were searched at 8 sites, which lets a form settle lower.", "r²SCAN": 2.58, "HSE06": 2.53, "DD-PBE0": 2.09, "HISS": 2.4, "HSE06, relaxed": 2.48}, {"member": "In:Ga:Zn = 1:1:2, cooled at 30 K/ps", "note": "Over 8 of 8 sites, with a standard error of about 0.44. At 7 of the 8 the trap is shallow in r²SCAN, and a larger cell may not hold it. Hops were searched at 8 sites, which lets a form settle lower.", "r²SCAN": 3.05, "HSE06": 3.03, "DD-PBE0": 2.65, "HISS": 3.02, "HSE06, relaxed": 2.99}, {"member": "In:Ga:Zn = 2:1:2, cooled at 10 K/ps", "note": "Over 6 of 7 sites, with a standard error of about 0.61. At 5 of the 6 the trap is shallow in r²SCAN, and a larger cell may not hold it. Hops were searched at 7 sites, which lets a form settle lower.", "r²SCAN": 3.64, "HSE06": 3.57, "DD-PBE0": 3.23, "HISS": 3.51, "HSE06, relaxed": 3.54}], "agreement": {"margin": 0.86, "all methods": {"on_each_member's_sign": {"agree": 4, "disagree": 0}, "on_each_pair's_order": {"agree": 2, "disagree": 0, "too_close_to_tell": 4}}, "HSE06 against r²SCAN": {"on_each_member's_sign": {"agree": 4, "disagree": 0}, "on_each_pair's_order": {"agree": 2, "disagree": 0, "too_close_to_tell": 4}, "mean_difference": -0.045, "mean_absolute_difference_as_percent_of_the_mean_size": 1.5, "mean_absolute_difference_in_changes_between_members_as_percent_of_their_mean_size": null}, "DD-PBE0 against r²SCAN": {"on_each_member's_sign": {"agree": 4, "disagree": 0}, "on_each_pair's_order": {"agree": 2, "disagree": 0, "too_close_to_tell": 4}, "mean_difference": -0.453, "mean_absolute_difference_as_percent_of_the_mean_size": 15.4, "mean_absolute_difference_in_changes_between_members_as_percent_of_their_mean_size": null}, "HISS against r²SCAN": {"on_each_member's_sign": {"agree": 4, "disagree": 0}, "on_each_pair's_order": {"agree": 2, "disagree": 0, "too_close_to_tell": 4}, "mean_difference": -0.115, "mean_absolute_difference_as_percent_of_the_mean_size": 3.9, "mean_absolute_difference_in_changes_between_members_as_percent_of_their_mean_size": null}, "HSE06, relaxed against r²SCAN": {"on_each_member's_sign": {"agree": 4, "disagree": 0}, "on_each_pair's_order": {"agree": 2, "disagree": 0, "too_close_to_tell": 4}, "mean_difference": -0.0825, "mean_absolute_difference_as_percent_of_the_mean_size": 2.8, "mean_absolute_difference_in_changes_between_members_as_percent_of_their_mean_size": null}}}, {"quantity": "the mean over sites of the Fermi level at which the ion at charge +1 would take two electrons and part into a neutral vacancy and a distant ion, from the conduction edge, in eV", "methods_and_checks": ["Plane-wave PAW DFT in our DFT code, in periodic amorphous cells of about 72 metal atoms that a learned potential quenched and r²SCAN relaxed. r²SCAN found the structures, and the hybrids are single points there. DD-PBE0 has 1/ε∞ of exact exchange, and HISS is a double range-separated hybrid. Each site is an O that was chosen at random, apart from its cell's others. \"HSE06, relaxed\" is no single point, but has each structure converged again in HSE06. At each charge DFT relaxed starting structures about the site. Where a first round of those gave a form of the wanted sort, with an even number of electrons, a learned potential proposed more. The lowest form of that sort was taken, which needn't be the lowest in the cell. Where hops were searched, it then settled, step by step, into any lower minimum that it reaches with its charge kept, either over less than 0.2 eV or, if that minimum is no hop away, by a way no higher than its lowest hop. The film wasn't annealed about it. At +1 it's the ion Cl⁻ at the chosen O's site, or within 2.5 Å of it. At −1, r²SCAN searched for a form that traps two further electrons on metals, of which one lies within 4.2 Å of that site or of the ion. Where there is none, or the level (+1/−1) lies over the conduction edge, it's a shallow donor as far as this search shows, and any such trap is at most metastable. Its starts had the ion at or beside its site, so that form and level are for an ion that has had no time to diffuse away. Parting into a neutral vacancy and a distant ion is often lower, and is estimated apart, where both were calculated. That adds the vacancy's formation energy to that of the added ion that is its cell's lowest in r²SCAN, with no interaction or barrier. Charge 0 wasn't searched, since all three traps of one electron that we tested gave it to the band in a larger cell. A formation energy has the Fermi level at the same method's conduction edge, counts Cl from ½Cl₂ and O from ½O₂ at rest, and has Kumagai and Oba's correction for a charge's images. A level (q/q′) is the Fermi level at which those charges' lowest forms tie. Unless they say otherwise, levels are counted from the same method's conduction edge in the perfect cell, with its atoms at rest, so a positive one is in the band. The valence edge is that cell's highest filled level, and a level under it means that the holes would rather be in the band. Two charges' forms may lie at different places, and what is calculated from both then includes the energy of that move. A site that has no such form, as one that traps nothing, has no value. Two sites that lead to one form count once. The methods share their sites, so they can agree on a difference that is only the sites' scatter. At 30 sites of ten such defects in three compositions, r²SCAN's search was repeated with up to twice the starts and other random shakes. Of their 55 forms, 51 kept their energy within 0.05 eV. The other four differed by 0.3 to 0.5 eV (20 to 35% of r²SCAN's mean gap), two each way, so a search can miss a lower form. The two that fell were among the five traps beside F or Cl, so the level (+1/−1) may well be too high, there by 0.15 eV. In cells four times as large, relaxed again in r²SCAN at the lower cutoff and with no new search, 55 formation energies moved by 0.13 eV, and 39 levels by 0.12 (root mean squares; both about 9% of that gap). Those of charged added O, of two holes and of two trapped electrons moved by up to 0.5. At the same structures, 16 r²SCAN levels differed in VASP by 0.04 eV, and 47 formation energies by 0.08 (root mean squares; 3 and 6% of that gap). At 15 sites this defect's formation energy at +1 was higher there, by 0.13 eV (9%) on average, for a reason that we haven't traced. From each method's conduction edge, 27 two-electron levels of added O, and of N, F or Cl in an O's place, lay on average 0.60 eV higher in r²SCAN than in the RPA with G₀W₀'s edge, and 0.42 higher in HSE06 (20 and 14% of G₀W₀'s gap). DD-PBE0's and HISS's differed from the RPA's by 2 and 4% of it (root mean squares). No energy or level of this defect in an amorphous film was compared with a measurement, so those and their trends with composition are unchecked. In crystals, the enthalpies of making ZnCl₂, GaCl₃ and InCl₃ from their metals' oxides and Cl₂, with O₂ given off, were compared with measured ones, at 298 K and with r²SCAN's harmonic modes. HSE06's were 0.06 eV off for each Cl (a root mean square; 25% of these small enthalpies), within our bar of 0.2 eV, r²SCAN's 28%, DD-PBE0's 24% and HISS's 9%. HSE06's changes between metals were off by 12% of the measured changes, within our bar of 50%. None has dispersion, which would lower these open crystals, so errors may cancel there. HSE06's gap of amorphous InGaZnO₄ is 21% under measured ones, and DD-PBE0's and HISS's are 8 to 9% over."], "members": [{"member": "In:Ga:Zn = 0:1:2, cooled at 30 K/ps", "note": "Over 5 of 7 sites, with a standard error of about 0.09. Those that have it needn't be typical. Hops were searched at 7 sites, which lets a form settle lower.", "r²SCAN": 0.3, "HSE06": 0.05, "DD-PBE0": -0.43, "HISS": -0.24, "HSE06, relaxed": 0.03}, {"member": "In:Ga:Zn = 1:3:6, cooled at 10 K/ps", "note": "Over 8 of 8 sites, with a standard error of about 0.13. At 1 of the 8 the vacancy is shallow in r²SCAN. Hops were searched at 8 sites, which lets a form settle lower.", "r²SCAN": 0.49, "HSE06": 0.29, "DD-PBE0": -0.14, "HISS": 0.03, "HSE06, relaxed": 0.26}, {"member": "In:Ga:Zn = 1:1:2, cooled at 30 K/ps", "note": "Over 5 of 8 sites, with a standard error of about 0.12. Those that have it needn't be typical. Hops were searched at 8 sites, which lets a form settle lower.", "r²SCAN": 0.59, "HSE06": 0.37, "DD-PBE0": -0.04, "HISS": 0.07, "HSE06, relaxed": 0.34}, {"member": "In:Ga:Zn = 2:1:2, cooled at 10 K/ps", "note": "Over 7 of 7 sites, with a standard error of about 0.10. At 2 of the 7 the vacancy is shallow in r²SCAN. Hops were searched at 7 sites, which lets a form settle lower.", "r²SCAN": 0.77, "HSE06": 0.57, "DD-PBE0": 0.22, "HISS": 0.29, "HSE06, relaxed": 0.53}], "agreement": {"margin": 0.18, "all methods": {"on_each_member's_sign": {"agree": 1, "disagree": 1, "too_close_to_tell": 2}, "on_each_pair's_order": {"agree": 4, "disagree": 0, "too_close_to_tell": 2}}, "HSE06 against r²SCAN": {"on_each_member's_sign": {"agree": 3, "disagree": 0, "too_close_to_tell": 1}, "on_each_pair's_order": {"agree": 4, "disagree": 0, "too_close_to_tell": 2}, "mean_difference": -0.218, "mean_absolute_difference_as_percent_of_the_mean_size": 40.5, "mean_absolute_difference_in_changes_between_members_as_percent_of_their_mean_size": 11.3}, "DD-PBE0 against r²SCAN": {"on_each_member's_sign": {"agree": 1, "disagree": 1, "too_close_to_tell": 2}, "on_each_pair's_order": {"agree": 4, "disagree": 0, "too_close_to_tell": 2}, "mean_difference": -0.635, "mean_absolute_difference_as_percent_of_the_mean_size": 118.1, "mean_absolute_difference_in_changes_between_members_as_percent_of_their_mean_size": 35.8}, "HISS against r²SCAN": {"on_each_member's_sign": {"agree": 1, "disagree": 1, "too_close_to_tell": 2}, "on_each_pair's_order": {"agree": 4, "disagree": 0, "too_close_to_tell": 2}, "mean_difference": -0.5, "mean_absolute_difference_as_percent_of_the_mean_size": 93.0, "mean_absolute_difference_in_changes_between_members_as_percent_of_their_mean_size": 18.5}, "HSE06, relaxed against r²SCAN": {"on_each_member's_sign": {"agree": 3, "disagree": 0, "too_close_to_tell": 1}, "on_each_pair's_order": {"agree": 4, "disagree": 0, "too_close_to_tell": 2}, "mean_difference": -0.247, "mean_absolute_difference_as_percent_of_the_mean_size": 46.0, "mean_absolute_difference_in_changes_between_members_as_percent_of_their_mean_size": 8.6}}}, {"quantity": "the mean over sites of the energy of filling the same site's vacancy from ½Cl₂, from charge 0 to +1, with electrons at the conduction edge, in eV", "methods_and_checks": ["Plane-wave PAW DFT in our DFT code, in periodic amorphous cells of about 72 metal atoms that a learned potential quenched and r²SCAN relaxed. r²SCAN found the structures, and the hybrids are single points there. DD-PBE0 has 1/ε∞ of exact exchange, and HISS is a double range-separated hybrid. Each site is an O that was chosen at random, apart from its cell's others. \"HSE06, relaxed\" is no single point, but has each structure converged again in HSE06. At each charge DFT relaxed starting structures about the site. Where a first round of those gave a form of the wanted sort, with an even number of electrons, a learned potential proposed more. The lowest form of that sort was taken, which needn't be the lowest in the cell. Where hops were searched, it then settled, step by step, into any lower minimum that it reaches with its charge kept, either over less than 0.2 eV or, if that minimum is no hop away, by a way no higher than its lowest hop. The film wasn't annealed about it. At +1 it's the ion Cl⁻ at the chosen O's site, or within 2.5 Å of it. At −1, r²SCAN searched for a form that traps two further electrons on metals, of which one lies within 4.2 Å of that site or of the ion. Where there is none, or the level (+1/−1) lies over the conduction edge, it's a shallow donor as far as this search shows, and any such trap is at most metastable. Its starts had the ion at or beside its site, so that form and level are for an ion that has had no time to diffuse away. Parting into a neutral vacancy and a distant ion is often lower, and is estimated apart, where both were calculated. That adds the vacancy's formation energy to that of the added ion that is its cell's lowest in r²SCAN, with no interaction or barrier. Charge 0 wasn't searched, since all three traps of one electron that we tested gave it to the band in a larger cell. A formation energy has the Fermi level at the same method's conduction edge, counts Cl from ½Cl₂ and O from ½O₂ at rest, and has Kumagai and Oba's correction for a charge's images. A level (q/q′) is the Fermi level at which those charges' lowest forms tie. Unless they say otherwise, levels are counted from the same method's conduction edge in the perfect cell, with its atoms at rest, so a positive one is in the band. The valence edge is that cell's highest filled level, and a level under it means that the holes would rather be in the band. Two charges' forms may lie at different places, and what is calculated from both then includes the energy of that move. A site that has no such form, as one that traps nothing, has no value. Two sites that lead to one form count once. The methods share their sites, so they can agree on a difference that is only the sites' scatter. At 30 sites of ten such defects in three compositions, r²SCAN's search was repeated with up to twice the starts and other random shakes. Of their 55 forms, 51 kept their energy within 0.05 eV. The other four differed by 0.3 to 0.5 eV (20 to 35% of r²SCAN's mean gap), two each way, so a search can miss a lower form. The two that fell were among the five traps beside F or Cl, so the level (+1/−1) may well be too high, there by 0.15 eV. In cells four times as large, relaxed again in r²SCAN at the lower cutoff and with no new search, 55 formation energies moved by 0.13 eV, and 39 levels by 0.12 (root mean squares; both about 9% of that gap). Those of charged added O, of two holes and of two trapped electrons moved by up to 0.5. At the same structures, 16 r²SCAN levels differed in VASP by 0.04 eV, and 47 formation energies by 0.08 (root mean squares; 3 and 6% of that gap). At 15 sites this defect's formation energy at +1 was higher there, by 0.13 eV (9%) on average, for a reason that we haven't traced. From each method's conduction edge, 27 two-electron levels of added O, and of N, F or Cl in an O's place, lay on average 0.60 eV higher in r²SCAN than in the RPA with G₀W₀'s edge, and 0.42 higher in HSE06 (20 and 14% of G₀W₀'s gap). DD-PBE0's and HISS's differed from the RPA's by 2 and 4% of it (root mean squares). No energy or level of this defect in an amorphous film was compared with a measurement, so those and their trends with composition are unchecked. In crystals, the enthalpies of making ZnCl₂, GaCl₃ and InCl₃ from their metals' oxides and Cl₂, with O₂ given off, were compared with measured ones, at 298 K and with r²SCAN's harmonic modes. HSE06's were 0.06 eV off for each Cl (a root mean square; 25% of these small enthalpies), within our bar of 0.2 eV, r²SCAN's 28%, DD-PBE0's 24% and HISS's 9%. HSE06's changes between metals were off by 12% of the measured changes, within our bar of 50%. None has dispersion, which would lower these open crystals, so errors may cancel there. HSE06's gap of amorphous InGaZnO₄ is 21% under measured ones, and DD-PBE0's and HISS's are 8 to 9% over."], "members": [{"member": "In:Ga:Zn = 0:1:2, cooled at 30 K/ps", "note": "Over 5 of 7 sites, with a standard error of about 0.05. Those that have it needn't be typical. Hops were searched at 7 sites, which lets a form settle lower.", "r²SCAN": -2.22, "HSE06": -1.66, "DD-PBE0": -1.29, "HISS": -1.62, "HSE06, relaxed": -1.64}, {"member": "In:Ga:Zn = 1:3:6, cooled at 10 K/ps", "note": "Over 8 of 8 sites, with a standard error of about 0.26. Hops were searched at 8 sites, which lets a form settle lower.", "r²SCAN": -2.23, "HSE06": -1.71, "DD-PBE0": -1.38, "HISS": -1.74, "HSE06, relaxed": -1.68}, {"member": "In:Ga:Zn = 1:1:2, cooled at 30 K/ps", "note": "Over 5 of 8 sites, with a standard error of about 0.14. Those that have it needn't be typical. Hops were searched at 8 sites, which lets a form settle lower.", "r²SCAN": -2.33, "HSE06": -1.77, "DD-PBE0": -1.43, "HISS": -1.73, "HSE06, relaxed": -1.73}, {"member": "In:Ga:Zn = 2:1:2, cooled at 10 K/ps", "note": "Over 7 of 7 sites, with a standard error of about 0.22. Hops were searched at 7 sites, which lets a form settle lower.", "r²SCAN": -2.37, "HSE06": -1.85, "DD-PBE0": -1.55, "HISS": -1.89, "HSE06, relaxed": -1.8}], "agreement": {"margin": 0.37, "all methods": {"on_each_member's_sign": {"agree": 4, "disagree": 0}, "on_each_pair's_order": {"agree": 0, "disagree": 0, "too_close_to_tell": 6}}, "HSE06 against r²SCAN": {"on_each_member's_sign": {"agree": 4, "disagree": 0}, "on_each_pair's_order": {"agree": 0, "disagree": 0, "too_close_to_tell": 6}, "mean_difference": 0.54, "mean_absolute_difference_as_percent_of_the_mean_size": 23.6, "mean_absolute_difference_in_changes_between_members_as_percent_of_their_mean_size": null}, "DD-PBE0 against r²SCAN": {"on_each_member's_sign": {"agree": 4, "disagree": 0}, "on_each_pair's_order": {"agree": 0, "disagree": 0, "too_close_to_tell": 6}, "mean_difference": 0.875, "mean_absolute_difference_as_percent_of_the_mean_size": 38.3, "mean_absolute_difference_in_changes_between_members_as_percent_of_their_mean_size": null}, "HISS against r²SCAN": {"on_each_member's_sign": {"agree": 4, "disagree": 0}, "on_each_pair's_order": {"agree": 0, "disagree": 0, "too_close_to_tell": 6}, "mean_difference": 0.543, "mean_absolute_difference_as_percent_of_the_mean_size": 23.7, "mean_absolute_difference_in_changes_between_members_as_percent_of_their_mean_size": null}, "HSE06, relaxed against r²SCAN": {"on_each_member's_sign": {"agree": 4, "disagree": 0}, "on_each_pair's_order": {"agree": 0, "disagree": 0, "too_close_to_tell": 6}, "mean_difference": 0.575, "mean_absolute_difference_as_percent_of_the_mean_size": 25.1, "mean_absolute_difference_in_changes_between_members_as_percent_of_their_mean_size": null}}}, {"quantity": "the mean over sites of the energy of filling the same site's vacancy from ½Cl₂, from charge +2 to +1, with electrons at the conduction edge, in eV", "methods_and_checks": ["Plane-wave PAW DFT in our DFT code, in periodic amorphous cells of about 72 metal atoms that a learned potential quenched and r²SCAN relaxed. r²SCAN found the structures, and the hybrids are single points there. DD-PBE0 has 1/ε∞ of exact exchange, and HISS is a double range-separated hybrid. Each site is an O that was chosen at random, apart from its cell's others. \"HSE06, relaxed\" is no single point, but has each structure converged again in HSE06. At each charge DFT relaxed starting structures about the site. Where a first round of those gave a form of the wanted sort, with an even number of electrons, a learned potential proposed more. The lowest form of that sort was taken, which needn't be the lowest in the cell. Where hops were searched, it then settled, step by step, into any lower minimum that it reaches with its charge kept, either over less than 0.2 eV or, if that minimum is no hop away, by a way no higher than its lowest hop. The film wasn't annealed about it. At +1 it's the ion Cl⁻ at the chosen O's site, or within 2.5 Å of it. At −1, r²SCAN searched for a form that traps two further electrons on metals, of which one lies within 4.2 Å of that site or of the ion. Where there is none, or the level (+1/−1) lies over the conduction edge, it's a shallow donor as far as this search shows, and any such trap is at most metastable. Its starts had the ion at or beside its site, so that form and level are for an ion that has had no time to diffuse away. Parting into a neutral vacancy and a distant ion is often lower, and is estimated apart, where both were calculated. That adds the vacancy's formation energy to that of the added ion that is its cell's lowest in r²SCAN, with no interaction or barrier. Charge 0 wasn't searched, since all three traps of one electron that we tested gave it to the band in a larger cell. A formation energy has the Fermi level at the same method's conduction edge, counts Cl from ½Cl₂ and O from ½O₂ at rest, and has Kumagai and Oba's correction for a charge's images. A level (q/q′) is the Fermi level at which those charges' lowest forms tie. Unless they say otherwise, levels are counted from the same method's conduction edge in the perfect cell, with its atoms at rest, so a positive one is in the band. The valence edge is that cell's highest filled level, and a level under it means that the holes would rather be in the band. Two charges' forms may lie at different places, and what is calculated from both then includes the energy of that move. A site that has no such form, as one that traps nothing, has no value. Two sites that lead to one form count once. The methods share their sites, so they can agree on a difference that is only the sites' scatter. At 30 sites of ten such defects in three compositions, r²SCAN's search was repeated with up to twice the starts and other random shakes. Of their 55 forms, 51 kept their energy within 0.05 eV. The other four differed by 0.3 to 0.5 eV (20 to 35% of r²SCAN's mean gap), two each way, so a search can miss a lower form. The two that fell were among the five traps beside F or Cl, so the level (+1/−1) may well be too high, there by 0.15 eV. In cells four times as large, relaxed again in r²SCAN at the lower cutoff and with no new search, 55 formation energies moved by 0.13 eV, and 39 levels by 0.12 (root mean squares; both about 9% of that gap). Those of charged added O, of two holes and of two trapped electrons moved by up to 0.5. At the same structures, 16 r²SCAN levels differed in VASP by 0.04 eV, and 47 formation energies by 0.08 (root mean squares; 3 and 6% of that gap). At 15 sites this defect's formation energy at +1 was higher there, by 0.13 eV (9%) on average, for a reason that we haven't traced. From each method's conduction edge, 27 two-electron levels of added O, and of N, F or Cl in an O's place, lay on average 0.60 eV higher in r²SCAN than in the RPA with G₀W₀'s edge, and 0.42 higher in HSE06 (20 and 14% of G₀W₀'s gap). DD-PBE0's and HISS's differed from the RPA's by 2 and 4% of it (root mean squares). No energy or level of this defect in an amorphous film was compared with a measurement, so those and their trends with composition are unchecked. In crystals, the enthalpies of making ZnCl₂, GaCl₃ and InCl₃ from their metals' oxides and Cl₂, with O₂ given off, were compared with measured ones, at 298 K and with r²SCAN's harmonic modes. HSE06's were 0.06 eV off for each Cl (a root mean square; 25% of these small enthalpies), within our bar of 0.2 eV, r²SCAN's 28%, DD-PBE0's 24% and HISS's 9%. HSE06's changes between metals were off by 12% of the measured changes, within our bar of 50%. None has dispersion, which would lower these open crystals, so errors may cancel there. HSE06's gap of amorphous InGaZnO₄ is 21% under measured ones, and DD-PBE0's and HISS's are 8 to 9% over."], "members": [{"member": "In:Ga:Zn = 0:1:2, cooled at 30 K/ps", "note": "Over 5 of 7 sites, with a standard error of about 0.19. Those that have it needn't be typical. Hops were searched at 7 sites, which lets a form settle lower.", "r²SCAN": -2.54, "HSE06": -2.52, "DD-PBE0": -3.17, "HISS": -3.18, "HSE06, relaxed": -2.53}, {"member": "In:Ga:Zn = 1:3:6, cooled at 10 K/ps", "note": "Over 8 of 8 sites, with a standard error of about 0.21. Hops were searched at 8 sites, which lets a form settle lower.", "r²SCAN": -2.3, "HSE06": -2.25, "DD-PBE0": -2.78, "HISS": -2.85, "HSE06, relaxed": -2.27}, {"member": "In:Ga:Zn = 1:1:2, cooled at 30 K/ps", "note": "Over 6 of 8 sites, with a standard error of about 0.28. Those that have it needn't be typical. Hops were searched at 8 sites, which lets a form settle lower.", "r²SCAN": -2.6, "HSE06": -2.56, "DD-PBE0": -3.05, "HISS": -3.21, "HSE06, relaxed": -2.58}, {"member": "In:Ga:Zn = 2:1:2, cooled at 10 K/ps", "note": "Over 6 of 7 sites, with a standard error of about 0.22. Hops were searched at 7 sites, which lets a form settle lower.", "r²SCAN": -1.99, "HSE06": -1.85, "DD-PBE0": -2.25, "HISS": -2.47, "HSE06, relaxed": -1.87}], "agreement": {"margin": 0.39, "all methods": {"on_each_member's_sign": {"agree": 4, "disagree": 0}, "on_each_pair's_order": {"agree": 2, "disagree": 0, "too_close_to_tell": 4}}, "HSE06 against r²SCAN": {"on_each_member's_sign": {"agree": 4, "disagree": 0}, "on_each_pair's_order": {"agree": 2, "disagree": 0, "too_close_to_tell": 4}, "mean_difference": 0.0625, "mean_absolute_difference_as_percent_of_the_mean_size": 2.7, "mean_absolute_difference_in_changes_between_members_as_percent_of_their_mean_size": null}, "DD-PBE0 against r²SCAN": {"on_each_member's_sign": {"agree": 4, "disagree": 0}, "on_each_pair's_order": {"agree": 2, "disagree": 0, "too_close_to_tell": 4}, "mean_difference": -0.455, "mean_absolute_difference_as_percent_of_the_mean_size": 19.3, "mean_absolute_difference_in_changes_between_members_as_percent_of_their_mean_size": null}, "HISS against r²SCAN": {"on_each_member's_sign": {"agree": 4, "disagree": 0}, "on_each_pair's_order": {"agree": 2, "disagree": 0, "too_close_to_tell": 4}, "mean_difference": -0.57, "mean_absolute_difference_as_percent_of_the_mean_size": 24.2, "mean_absolute_difference_in_changes_between_members_as_percent_of_their_mean_size": null}, "HSE06, relaxed against r²SCAN": {"on_each_member's_sign": {"agree": 4, "disagree": 0}, "on_each_pair's_order": {"agree": 2, "disagree": 0, "too_close_to_tell": 4}, "mean_difference": 0.045, "mean_absolute_difference_as_percent_of_the_mean_size": 1.9, "mean_absolute_difference_in_changes_between_members_as_percent_of_their_mean_size": null}}}]}